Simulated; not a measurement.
{"formula": "Y5Co2Al2", "space_group": "Pbam", "property": "magnetic ground state among collinear orders", "method": {"name": "r²SCAN", "program": "dft", "known_error": "On metals of V to Ni other than oxides and halides in our tests, it told rightly whether a magnet has a net moment or is an antiferromagnet in 82 of 96, made strong magnets' net moments 14% too large on average, and gave moments to 13 of 22 that have no magnetic order. Its competing phases and elements may have used any of our builds. Put on one zero, their energies agreed within 0.13 meV per atom in nine of ten, but about one magnetic run in fifty ended in another state."}, "notes": ["The moments are spins alone, and a site's is that within a sphere whose radius is about 0.4 of its atom's shortest bond.", "A label such as Y2 counts that element's sites, in the structure's order.", "r²SCAN puts the magnetic metals Cr, Fe and Co too low in energy beside many of their compounds, so one that has been made can seem unstable, most of all where that element is among its competing phases.", "Plain r²SCAN's moments in the antiferromagnetic metals that we tested were about right where the measured ones are large, but 1 to 2 μB too high where those are about 2 μB or less. Plain r²SCAN also gives moments, small or large, to many metals that have no magnetic order."], "caution": "Some of these results are doubtful; see the notes after them.", "values": {"magnetic_order": "antiferromagnetic", "kind_of_order_is_decided_in_this_method": true, "net_moment_μB_per_formula_unit": 0.0, "site_moments_μB": {"Y2": [0.11, -0.11, 0.04, -0.04], "Y3": [0.07, -0.07], "Co": [1.08, -1.08]}, "list_of_orders": [{"order": "the ground state's order (spins opposed in none of the Co–Co pairs at 2.30 Å, none at 4.22 Å, all at 5.61 Å and half at 6.42 Å)", "energy_meV_per_magnetic_atom": -10.7}, {"order": "parallel spins", "energy_meV_per_magnetic_atom": 0}, {"order": "spins opposed in none of the Co–Co pairs at 2.30 Å, none at 4.22 Å, none at 5.61 Å and all at 6.42 Å", "energy_meV_per_magnetic_atom": 2.9}, {"order": "spins opposed in none of the Co–Co pairs at 2.30 Å, all at 4.22 Å, none at 5.61 Å and all at 6.42 Å", "energy_meV_per_magnetic_atom": 25}, {"order": "spins opposed in all of the Co–Co pairs at 2.30 Å, none at 4.22 Å, all at 5.61 Å and none at 6.42 Å (0.5 μB on Co)", "energy_meV_per_magnetic_atom": 107}]}, "structure": {"cell": {"a": 7.058, "b": 13.942, "c": 4.207}, "sites": [["Y", "2a", 0, 0, 0], ["Y", "4g", 0.063, 0.2457, 0], ["Y", "4h", 0.153, 0.5884, 0.5], ["Co", "4g", 0.119, 0.4438, 0], ["Al", "4h", 0.2051, 0.8662, 0.5]], "relaxed_in": "r²SCAN", "starting_structure": "a guess, made by putting other elements into another crystal's structure, and relaxing or resizing it with learned potentials"}, "ground_state": {"method": "r²SCAN", "program": "dft", "energy_above_hull_meV_per_atom": 4}, "notes_on_the_results": {"notes": ["By their coarse meshes of k-points, the list's energies can be several meV off.", "Spins are parallel out to 4.79 Å, and opposed in all of the Co–Co pairs at 5.60 Å and in half at 6.45 Å.", "This is the lowest state found from 14 collinear starts. The list's distances and energies, per Co, are from rougher runs with fewer k-points, on the structure relaxed from parallel spins. With the two compared states relaxed and with the full k-points, this state lies 13.5 meV per Co below parallel spins. The list leaves out further states, from +32 up."]}}